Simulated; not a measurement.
{"material": "A free film of brookite (Pbca) TiO2 with (010) faces, 6 layers of cations thick, at its crystal's own lattice, with 2 × (H2O taken up) on each face of the cell", "series": ["A free film of brookite (Pbca) TiO2 with (010) faces, 6 layers of cations thick, at its crystal's own lattice, with both faces ended alike. What changes is the ending.", "A free film of brookite (Pbca) TiO2 with (010) faces, 6 layers of cations thick, at its crystal's own lattice, with n × (H2O taken up) on each face of the cell. What changes is the number n."], "method": "Plane-wave PAW DFT in VASP 6.6.1, with static nuclei and a 600 eV cutoff, on a neutral periodic film of Ti24O52H8 with 14 Å of vacuum and a dipole correction. It was cut from the crystal's r²SCAN+rVV10 structure (indexed on a cell of 9.167, 5.441 and 5.123 Å at 90.0°, 90.0° and 90.0°), with a face of 5.123 × 9.167 Å at 90.0°. Energies are on a 2×1 k-mesh that is shifted off Γ. Levels are on a 2×2 one with Γ, which can miss a band's edge, and so are HSE06's energies, as differences from r²SCAN+rVV10's. One-shot HSE06 is HSE06's energy and levels on r²SCAN+rVV10's orbitals, without self-consistency. There is no vibrational energy, substrate or electrode. The learned potential PET-MAD, with an electrostatic term of ours, relaxed 1753 arrangements of a face on 3 cuts of the crystal, with the inside held, and then 96 whole films. With its steps, r²SCAN+rVV10 relaxed 4 structures, and this is the lowest that keeps the phase. The others ended +0.00, +0.11 and +0.33 eV from it. No larger cell was searched, and no other phase unless the film fell into it. Every atom was free, with no symmetry. The other functionals' values are single points on that structure and on its crystal's. By our own marks, a film keeps its phase if at most a twentieth of its middle layers' bonds break, as few are new, and as vectors they lie within 0.35 Å of the crystal's on average. A bond that moves by over 1.2 Å counts as broken.", "known_errors": ["r²SCAN+rVV10's adsorption energies of water, with no vibrations, against 10 heats measured on oxides' powders: 39% off on average (our mark is 25%), and 10 are too large in size; the changes between them are 59% off (mark 50%), and 26 of 33 go the right way. This missed our marks.", "r²SCAN+rVV10's adsorption energies of water and ammonia, with no vibrations, against 6 from thermal desorption off single faces of TiO2 and MgO: 24% off on average (our mark is 25%), and 5 are too large in size; the changes between them are 40% off (mark 50%), and 6 of 6 go the right way. This met our marks.", "r²SCAN+rVV10's surface energies with water, against 7 measured on powders: 62% off on average (our mark is 25%), and 0 are too large in size; the changes between them are 92% off (mark 50%), and 13 of 17 go the right way. This missed our marks.", "The crystals' ionisation energies in HSE06, one-shot or self-consistent, against 9 from photoemission on oxides and GaN: 7% off on average (our mark is 10%), and 3 are too large in size; the changes between them are 71% off (mark 50%), and 24 of 27 go the right way. This missed our marks.", "A search with twice the effort, from another seed, found a lower form, by over 0.02 J/m², in 3 of 34 films with an ending or moved ions that keep their phase. The largest gain was 0.09 J/m², or 8% of their mean surface energy.", "The records give the forms so found, but a film with no such start may have missed as much.", "With hydrogen on the faces, the levels depend on which of several nearly tied arrangements is lowest. In 33 of our first 94 watered films with several forms, those within 0.1 eV of each other differed by over 0.5 eV in the vacuum's step, and by up to 1.9 eV, or 30% of an ionisation energy.", "In PBEsol, Quantum ESPRESSO's energies for each area differ from VASP's by 1.1% on average, in 82 of our bare films.", "On average over the 83 of our bare TiO2 films that had both, one-shot HSE06 differs from self-consistent HSE06 by 1.2% in the energy for each area, -0.04 eV (-0.4%) in the ionisation energy and +0.40 eV (+10.1%) in the gap.", "All these functionals put the anatase, brookite and α-PbO₂-type crystals under rutile, but calorimetry has the first two 27 and 7 meV per cation over it (Ranade et al., 2002), so comparisons of TiO2's phases are biased against rutile."], "thickness_at_the_crystal's_density_nm": 1.63, "r²SCAN+rVV10_phase": "Of the 72 bonds that its middle has as cut, it has broken 0, and it has made 0 new. As vectors they lie 0.03 Å from the crystal's. The coordination there is 5.7. So it keeps its phase.", "energies": {"about": "The film's energy over that of its crystal and the gases, for the area of its two faces, so it's their mean. The cell takes up 4 H2O, as free molecules at 0 K.", "surface_energy_J_per_m2": {"r²SCAN+rVV10": 0.353, "r²SCAN": 0.232, "PBEsol": 0.139, "LDA": 0.095, "one-shot HSE06": 0.207, "spread_as_percent_of_the_main_value": 73}, "the_compound's_usual_phase": "rutile (P4₂/mnm)", "the_film's_energy_over_that_phase's_crystal_and_the_gases_meV_per_cation": {"r²SCAN+rVV10": 70.5, "r²SCAN": 28.0, "PBEsol": -7.9, "LDA": -8.4, "one-shot HSE06": 8.0}, "its_own_crystal's_part_of_that_meV_per_cation": {"r²SCAN+rVV10": -15.8, "r²SCAN": -28.7, "PBEsol": -41.9, "LDA": -31.7, "one-shot HSE06": -42.7}, "coverage": "4.26 × (H2O taken up) per nm²", "energy_of_the_change_from_the_bare_film_eV": {"for": "each (H2O taken up)", "r²SCAN+rVV10": -1.362, "r²SCAN": -1.215, "PBEsol": -1.188, "LDA": -1.607, "one-shot HSE06": -1.026, "methods_agree_on_the_sign": "yes"}}, "r²SCAN+rVV10_stress": {"about": "The film's stress beyond its crystal's, as the mean of its two faces. It's positive where a face would shrink, and x is along the cell's first axis.", "surface_stress_N_per_m": {"xx": -0.24, "yy": -0.63, "xy": -0.04}}, "levels_eV": {"the_top's_vacuum_over_the_bottom's": {"r²SCAN+rVV10": 0.0, "r²SCAN": 0.0, "PBEsol": 0.0, "LDA": 0.0}, "about_the_edges": "Against the vacuum beside each face. The film's own edges are its last filled and first empty levels, wherever in the film they lie. The crystal's edges are those of the bulk, placed by the mean potential at the middle layers' cations, so they leave out surface states and confinement.", "the_film's_own_edges": {"r²SCAN+rVV10": {"top": {"ionisation_energy": 7.22, "electron_affinity": 4.18}, "bottom": {"ionisation_energy": 7.22, "electron_affinity": 4.18}, "gap": 3.04}, "one-shot HSE06": {"top": {"ionisation_energy": 7.92, "electron_affinity": 3.36}, "bottom": {"ionisation_energy": 7.92, "electron_affinity": 3.36}, "gap": 4.57}}, "the_crystal's_edges": {"r²SCAN+rVV10": {"top": {"ionisation_energy": 7.11, "electron_affinity": 4.39}, "bottom": {"ionisation_energy": 7.11, "electron_affinity": 4.39}, "gap": 2.72}, "one-shot HSE06": {"top": {"ionisation_energy": 7.8, "electron_affinity": 3.57}, "bottom": {"ionisation_energy": 7.8, "electron_affinity": 3.57}, "gap": 4.23}}, "change_in_the_crystal's_ionisation_energy_from_the_bare_film_as_the_faces'_mean": {"r²SCAN+rVV10": -0.33, "one-shot HSE06": -0.32, "methods_agree_on_the_sign": "yes"}}, "r²SCAN+rVV10_structure": {"about": "Coordinations are Hoppe's effective ones, with their weighted bond lengths. An anion's charge is Bader's, with its hydrogens'. A face's anions are those down to 1.2 Å under its outer layer of cations.", "space_group_within_0.05_A": "Pc", "its_cut_leaves_two_like_faces": true, "the_crystal": {"coordination": 5.8, "bond_A": 1.943, "bader_charge_e": 2.35, "anions": ["16 O on 3 cations at 1.96 Å, -1.18 e"]}, "layers_of_cations_from_the_top": {"coordination": [5.0, 5.6, 5.7, 5.7, 5.6, 5.0], "bond_A": [1.903, 1.937, 1.941, 1.941, 1.937, 1.902], "bader_charge_e": [2.31, 2.34, 2.35, 2.35, 2.34, 2.31]}, "spacings_between_them_A": [2.71, 2.724, 2.72, 2.723, 2.709], "their_changes_from_the_crystal's_percent": [-0.4, 0.1, 0.0, 0.1, -0.4], "each_face's_anions_and_any_foreign_ones_inside": {"top": ["3 O on 2 cations at 1.85 Å, -1.11 e", "4 O on 3 cations at 1.96 Å, -1.18 e", "1 OH on 1 cation at 1.88 Å, -0.59 e", "1 OH on 2 cations at 2.01 Å, -0.62 e", "1 OH2 on 1 cation at 2.13 Å, +0.04 e"], "bottom": ["3 O on 2 cations at 1.85 Å, -1.11 e", "4 O on 3 cations at 1.96 Å, -1.18 e", "1 OH on 1 cation at 1.88 Å, -0.59 e", "1 OH on 2 cations at 2.01 Å, -0.62 e", "1 OH2 on 1 cation at 2.13 Å, +0.04 e"]}, "cell_A": [[5.123, 0.0, 0.0], [0.0, 9.167, 0.0], [0.0, 0.0, 33.1]], "fractional_positions": {"H": "0.0433 0.1700 0.7878; 0.8224 0.3973 0.7703; 0.0258 0.5171 0.7585; 0.3255 0.0764 0.7275; 0.8243 0.0760 0.2724; 0.5248 0.5165 0.2415; 0.3213 0.3967 0.2297; 0.5413 0.1691 0.2122", "O": "0.8965 0.2065 0.7728; 0.8394 0.5021 0.7640; 0.3456 0.5028 0.7320; 0.1749 0.0102 0.7317; 0.9331 0.7361 0.7257; 0.5227 0.2172 0.7185; 0.4460 0.7645 0.6902; 0.0304 0.2726 0.6875; 0.7977 0.9825 0.6843; 0.6867 0.4914 0.6787; 0.3102 0.9912 0.6486; 0.1792 0.4896 0.6477; 0.9563 0.7683 0.6426; 0.5352 0.2728 0.6397; 0.4609 0.7305 0.6062; 0.0350 0.2298 0.6046; 0.6830 0.0096 0.5999; 0.8153 0.5101 0.5975; 0.3148 0.5111 0.5657; 0.1825 0.0098 0.5656; 0.9616 0.7319 0.5596; 0.5350 0.2296 0.5587; 0.0331 0.2700 0.5230; 0.4606 0.7701 0.5229; 0.8127 0.9899 0.5167; 0.6800 0.4912 0.5164; 0.1799 0.4912 0.4836; 0.3125 0.9898 0.4833; 0.9604 0.7701 0.4770; 0.5329 0.2700 0.4769; 0.0348 0.2295 0.4412; 0.4612 0.7318 0.4403; 0.6822 0.0097 0.4344; 0.8144 0.5110 0.4342; 0.3147 0.5100 0.4024; 0.1825 0.0094 0.4000; 0.5345 0.2296 0.3953; 0.9603 0.7303 0.3938; 0.0346 0.2725 0.3602; 0.4555 0.7679 0.3574; 0.6786 0.4893 0.3523; 0.8094 0.9909 0.3514; 0.1860 0.4911 0.3213; 0.2967 0.9820 0.3156; 0.5294 0.2723 0.3125; 0.9450 0.7642 0.3097; 0.0215 0.2167 0.2815; 0.4320 0.7358 0.2741; 0.6738 0.0099 0.2683; 0.8445 0.5024 0.2680; 0.3385 0.5015 0.2360; 0.3947 0.2058 0.2272", "Ti": "0.8557 0.1437 0.7191; 0.6341 0.6178 0.7181; 0.1091 0.8543 0.6933; 0.3653 0.3693 0.6904; 0.6257 0.8762 0.6410; 0.8631 0.3706 0.6357; 0.1372 0.6328 0.6084; 0.3619 0.1257 0.6083; 0.6333 0.6305 0.5565; 0.8592 0.1296 0.5561; 0.1339 0.8712 0.5259; 0.3602 0.3720 0.5258; 0.8601 0.3718 0.4741; 0.6338 0.8710 0.4741; 0.3589 0.1296 0.4438; 0.1329 0.6304 0.4435; 0.8614 0.1254 0.3916; 0.6366 0.6326 0.3915; 0.3623 0.3704 0.3643; 0.1248 0.8759 0.3590; 0.8644 0.3689 0.3096; 0.6080 0.8539 0.3066; 0.1331 0.6174 0.2819; 0.3545 0.1433 0.2809"}}, "run_times": ["a crystal's r²SCAN+rVV10 relaxation in VASP, with steps from PET-MAD (24 atoms): 976 s on 16 vCPUs (Intel Xeon).", "a search of the faces with the learned potential PET-MAD, 9 runs (72 to 84 atoms): 249 to 1,339 s each on 16 vCPUs (AMD EPYC, Intel Xeon).", "a film's r²SCAN+rVV10 relaxation in VASP, with steps from PET-MAD, 6 runs (72 to 84 atoms): 1,077 to 2,471 s each on 16 vCPUs (AMD EPYC, Intel Xeon).", "relaxations with the learned potential PET-MAD, 3 runs (72 to 84 atoms): 32 to 49 s each on 8 vCPUs (AMD EPYC, Intel Xeon).", "a film's single points in VASP, in r²SCAN+rVV10, r²SCAN, PBEsol and the LDA, with Bader's charges by critic2, 2 runs (72 to 84 atoms): 1,986 to 2,744 s each on 16 vCPUs (AMD EPYC).", "a film's one-shot HSE06 single point in VASP, after one in r²SCAN+rVV10, 2 runs (72 to 84 atoms): 1,507 to 2,398 s each on 32 vCPUs (AMD EPYC, Intel Xeon).", "a crystal's single points in VASP, in r²SCAN+rVV10, r²SCAN, PBEsol and the LDA, with Bader's charges by critic2, 2 runs (6 to 24 atoms): 170 to 561 s each on 8 vCPUs (AMD EPYC).", "a crystal's one-shot HSE06 single point in VASP, after one in r²SCAN+rVV10, 2 runs (24 atoms): 275 to 318 s each on 16 vCPUs (AMD EPYC).", "a crystal's single points in VASP, in r²SCAN+rVV10, r²SCAN, PBEsol and the LDA, with Bader's charges by critic2 (24 atoms): 640 s on 16 vCPUs (AMD EPYC).", "a crystal's r²SCAN+rVV10 relaxation in VASP, with steps from PET-MAD (6 atoms): 218 s on 8 vCPUs (AMD EPYC).", "a crystal's one-shot HSE06 single point in VASP, after one in r²SCAN+rVV10 (6 atoms): 351 s on 8 vCPUs (AMD EPYC).", "a molecule's r²SCAN+rVV10 relaxation in VASP, and its single points in the other functionals (3 atoms): 457 s on 16 vCPUs (AMD EPYC)."]}